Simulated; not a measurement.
{"formula": "SrScIrO6", "space_group": "P312", "property": "optical response and colour of a metal", "method": {"name": "r²SCAN", "program": "dft", "known_error": "In our tests on 21 metals, its reflectance near 633 nm missed the measured one by 4 percentage points in the median, but by 19 to 28 in copper, TiN and AuAl₂, and in an earlier test by 38 in VN."}, "notes": ["The spectrum is that of independent particles, without local fields or spin–orbit coupling. The free electrons' damping isn't calculated, but taken as 0.1 eV. The transitions between bands are smeared by 0.1 eV, and their lifetimes, which would smooth peaks and dips, are left out.", "A reflectance is a flat surface's at normal incidence, and the colour is that of its mirror reflection in daylight. They and ε are means over polarisations. The film is free-standing and has that mean ε, and the sunlight is AM1.5G. The sphere is far smaller than the wavelength, and a value for a range is a mean over photon energy.", "These are the figures of the magnetic order that is given, and can change much with that order. The plasma energy and colour can be far off if the moments are false.", "The lowest plasmon is taken as the first energy at which ε₁ rises through zero with an ε₂ under 2, or under 5 if that zero is sharp. The strongest peak of energy loss can lie far higher.", "The remaining notes are on the crystal's structure and ground state.", "Without a U, r²SCAN can turn an insulating oxide or halide with moments into a metal.", "The magnetic orders were compared without spin–orbit coupling, which is strong on Ir, and can change which is lowest.", "r²SCAN can give a metal moments that are too large, or that the real one lacks, and can choose the wrong order."], "caution": "The crystal's structure or ground state is in some doubt; see the notes after the results.", "values": {"unscreened_plasma_energy_of_free_electrons_eV": 0.92, "least_unscreened_plasma_energy_over_polarisations_eV": 0.66, "polarisation_of_plasmon_and_onset": "along c", "lowest_plasmon_eV": 0.76, "interband_onset_eV": null, "width_of_clear_window_above_plasmon_eV": 0.62, "reflectance_percent": {"450 nm": 35, "550 nm": 32, "633 nm": 29, "650 nm": 29}, "permittivity_at_633_nm": {"ε1": 6.5, "ε2": 6.4}, "interband_ε2": {"0.5 eV": 11, "0.75 eV": 0.57, "1 eV": 0.0, "1.25 eV": 0.27, "1.5 eV": 2.6, "2 eV": 6.6, "3 eV": 3.2, "5 eV": 0.21}, "colour_CIELAB": {"L*": 62, "a*": 1, "b*": -3, "C*": 3}, "sunlight_absorbed_by_an_opaque_piece_percent": 72, "daylight_through_a_10_nm_film_percent": 49, "width_of_hyperbolic_range_eV": 0.0, "absorption_of_a_small_sphere_in_water_um2_per_um3": {"400 to 700 nm": 25, "700 to 1350 nm": 1.8}, "mean_interband_ε2_from_800_to_2500_nm": 1.9}, "structure": {"cell": {"a": 5.303, "c": 5.278}, "sites": [["Sr", "1a", 0, 0, 0], ["Sc", "1d", "1/3", "2/3", 0.5], ["Ir", "1f", "2/3", "1/3", 0.5], ["O", "6l", 0.3852, 0.0274, 0.7041]], "relaxed_in": "r²SCAN", "starting_structure": "a calculated one from the Alexandria database"}, "ground_state": {"method": "r²SCAN", "program": "dft", "energy_above_hull_meV_per_atom": 92, "magnetic_order": "ferromagnetic"}, "notes_on_the_results": {"notes": ["The free electrons' plasma energy is 0.92 eV (0.7 across c and 1.3 along c). The plasmon is given for light polarised along c, where the crystal conducts best. With the transitions between bands, the lowest plasmon lies at 0.76 eV, where that polarisation's ε₁ rises through zero and ε₂, with the free electrons' part, is 0.39. By axis, the lowest plasmons are: 0.79 eV across c and 0.76 eV along c.", "Up to 8 eV, the mean ε₂ of the transitions between bands has local peaks of 7.9 at 2.2 eV, 1.7 at 4.2 eV and 5.6 at 6.5 eV. For light polarised along c, the ε₂ of the transitions between bands is already over 1 at 0.3 eV, the lowest energy that is looked at, so no onset is given. But it falls under 1 higher up. Counting only energies below 5 eV, it stays there longest from 0.58 eV, and that stretch ends at 1.38 eV. It stays under 1 from the plasmon up to 1.38 eV, which is a clear window of 0.62 eV.", "Between 0.5 and 5 eV, a small sphere of it in water absorbs with its most prominent peak at 2.97 eV, where its cross-section for each volume is 51 μm² per μm³ and ε is −0.82 + 3.6i for the polarisation that absorbs most. The sphere's plasmon needs ε₁ near −3.5 and a small ε₂.", "From 2.85 eV to 3.15 eV, ε₁ is negative for one polarisation and positive for another. But to count as hyperbolic it has to be larger in size than ε₂ in both, and no such range is 0.05 eV wide. Within that stretch it comes nearest at 3.06 eV, where ε is −0.47 + 2.8i across c and 0.47 + 2.8i along c.", "The remaining notes are on the crystal's structure and ground state.", "The Ir ions lie on a symmetry axis and, by a rough count from the net moment, may have their d level partly filled. Uniform strains that split it led to no clearly lower state, but no run started from a Jahn–Teller distortion that alternates from ion to ion. So r²SCAN could have missed a gap that needs such a distortion, or an order of the orbitals or charges."]}, "run_times": {"this_property": ["r²SCAN single point with independent-particle optics (9 atoms, 1,536 k-points, 55 empty bands, k·p interpolation between the k-points, spin-polarised): 6.3 min on 16 vCPUs (AMD EPYC)."]}}